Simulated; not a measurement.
{"formula": "Sr4Cu2O7", "space_group": "P2_1/c", "property": "point defect", "of": {"defect": "Ni on Cu's site"}, "method": {"name": "r²SCAN supercell at one k-point, searched from several starting structures in PBEsol, relaxed in VASP, given its energies by single points in our DFT code, corrected for its size, and set against HSE06's band edges", "program": "VASP 6.6.1 for the supercells' structures, with our DFT code for their energies, our DFT code for the band edges and the permittivity, and pydefect 0.10.1 for the correction", "known_error": "Twenty-nine levels of Ti to Cu, nearly all in tetrahedral semiconductors, were 0.2 eV from measured ones on average, but both in gaps of over 3.5 eV were 0.8 too high; formation energies were 0.5 eV off for Schottky and Frenkel pairs, nearly all in halides, and a like calculation of neutral oxygen vacancies was 0.8 eV off. All those tests but the oxygen vacancies' had VASP's energies for the supercells, and not our DFT code's. The cells weren't relaxed again in our DFT code, which would usually change the energies only slightly."}, "notes": ["Charges from +3 to −3 were calculated, in a supercell of 104 atoms whose images lie 10.9 Å apart. There, at one mean-value k-point, away from Γ, VASP relaxed 36 defect structures with PBEsol, and then, with r²SCAN, the best at each charge that the defect held. A relaxation stops, often at its first step in the second functional, once it is predicted to gain under 4 meV more in the first or 8 meV in the second, and that gain is counted. One that runs out of steps may have up to 50 meV left. The size correction (after Kumagai and Oba) uses a static permittivity of 11.6 to 16.5 by axis.", "Only the nearest neighbours are listed, so longer bonds may be left out.", "The remaining notes are on the crystal's structure and ground state.", "In our tests on oxides and fluorides of Cu or Ag that is beyond divalent, the gap in r²SCAN was typically 45 to 65% narrower than HSE06's, which may itself be too wide."], "caution": "Some of these results are doubtful; see the notes after them.", "values": {"host_band_gap_eV": 2.17, "stable_charges": null, "transition_levels": null, "formation_energy_with_fermi_level_at_valence_band_top_eV": {"0": 0.43}, "formation_energy_with_fermi_level_in_mid_gap_eV": 0.43, "growth_for_these_energies": {"chemical_potentials_from_elements_at_0_K_eV": {"Ni": -2.28, "Cu": -1.24}, "in_equilibrium_with": ["solid Sr₂CuO₃ from the Materials Project", "solid SrO from the Materials Project", "solid SrNiO₃ from our own calculations"]}, "unpaired_electrons": {"0": 1}}, "structure": {"cell": {"a": 6.711, "b": 5.449, "c": 10.74, "beta": 113.7}, "sites": [["Sr", "4e", 0.2876, 0.2247, 0.2051], ["Sr", "4e", 0.2876, 0.7339, 0.4397], ["Cu", "4e", 0.0006, 0.2437, 0.3831], ["O", "2a", 0, 0, 0], ["O", "4e", 0.0007, 0.5066, 0.7749], ["O", "4e", 0.3081, 0.7277, 0.1892], ["O", "4e", 0.3092, 0.2361, 0.4646]], "relaxed_in": "r²SCAN", "starting_structure": "a calculated one from the Materials Project"}, "ground_state": {"method": "r²SCAN", "program": "our DFT code", "energy_above_hull_meV_per_atom": 0, "magnetic_order": "none"}, "notes_on_the_results": {"notes": ["Aligned by the mean electrostatic potential, HSE06's valence-band top lies 0.77 eV below r²SCAN's, and its conduction-band bottom 0.35 eV above r²SCAN's, whose gap is 1.05 eV with the supercell's settings. Unless it is said below, a deep level stays put while those edges move, so its depth changes by that edge's shift.", "The formation energies and levels are from single points in our DFT code with r²SCAN, at the same k-point, on the structures that VASP relaxed: the perfect cell's and the defect's at charges of +3, +1, 0 and −1, and also as the trapped hole distorts it. The elements' energies are our DFT code's too, as the chemical potentials are. The structures, the spins and the orbitals that decide which states count are VASP's. So are r²SCAN's own gap and band edges above. Any other structure's energy is VASP's, plus the two codes' difference at the nearest of those charges.", "The defect came out neutral at every Fermi level, but that isn't settled, and it may well have a level in the gap. It isn't known whether the defect can turn positive. It isn't clear whether one of its orbitals shifts with a band edge from r²SCAN to HSE06, which leaves its acceptor level (between 1.56 and 2.17 eV above the valence-band top) unsettled.", "At a charge of 0, with one unpaired electron and 63% of the atoms' spin on one Ni, it has 5 O at 1.78 to 1.92 Å, where Cu had 5 O at 1.79 to 2.17 Å.", "At a charge of +3 it or the atoms near it can rearrange, but the best such structure that was found seems to miss being stable by 0.67 eV (which isn't settled) where it comes nearest: it has 5 O at 1.77 to 1.97 Å, where Cu had 5 O at 1.79 to 2.17 Å, and lies 0.3 Å off the site, and two O have formed a bond of 1.50 Å.", "By these energies the crystal can't form from O₂ at 1000 K and 1 bar (−1.10 eV for O), so the growth that needs the least of that gas is taken, whether or not it is the best.", "Where Ni has a partly filled d or f shell, its levels are less sure, since r²SCAN misplaces such a shell. At a charge of +3 a state with four unpaired electrons lay lowest in PBEsol, but had some of its charge in a band. So the one that was kept, with no unpaired electrons, may be an excited state, and that charge more stable than it seems.", "This method gives each carrier all of its band edge's move from r²SCAN to HSE06, or none of it, though a carrier may really take a part. Carriers in a wide orbital are given all of it, which raises the calculated state by 1.5 eV at a charge of +3 and 0.7 eV at −1, and may be too much. So the energy at a charge of +3 or −1 turns on that, and isn't settled. That leaves the list of stable charges unsettled.", "These further numbers aren't settled. A state at a charge of +2 isn't counted, since some of the charge is in a band. If it is counted, then by r²SCAN's own states, at +3, +2, +1, 0 and −1, (+2/0) lies 0.33 eV above the valence-band top. A carrier in a wide orbital is counted from its band edge there, and moves with it from r²SCAN to HSE06. The energy of so spread a hole depends on the cell. At its one k-point, the perfect crystal's highest filled level lies 0.08 eV below the valence-band top.", "These numbers aren't settled, and are only for information. The only charge that came out stable is 0. With the Fermi level at the valence-band top, the formation energy came out at 1.10 eV at a charge of +3 and 2.69 eV at −1."]}, "run_times": {"this_property": ["Our DFT code, r²SCAN single point (26 atoms, 36 k-points): 17 s on 4 vCPUs (AMD EPYC).", "Our DFT code, HSE06 single point with band energies (26 atoms, 50 k-points, bands at 5 k-points): 6.5 min on 16 vCPUs (AMD EPYC).", "Our DFT code, r²SCAN single point with band energies (26 atoms, 64 k-points, bands at 4 k-points): 11 s on 16 vCPUs (Intel Xeon).", "Our DFT code, r²SCAN DFPT Γ-point phonons, permittivity and Born charges with their ground state (26 atoms, 72 k-points, further k-points of its own for the field's response): 2.9 min on 16 vCPUs (AMD EPYC).", "pydefect, finite-size charge corrections, 46 runs: 2 to 8 s each on 4 vCPUs, summing to 2.2 min.", "Our DFT code, r²SCAN single point, 6 runs (104 atoms, 1 k-point): from 99 s (charged cell) to 6.6 min (spin-polarised) on 4 vCPUs (Intel Xeon), summing to 19 min.", "Our DFT code, r²SCAN single point with band energies (26 atoms, 64 k-points, bands at 14 k-points): 73 s on 4 vCPUs (Intel Xeon).", "Its runs, timed or not, include those on the perfect crystal, and any on an element, but not those behind its hull of competing phases."]}}